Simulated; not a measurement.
{"formula": "Zr6Co2Sn", "space_group": "Immm", "property": "relaxed structure and formation energy", "method": {"name": "r²SCAN", "program": "dft", "known_error": "On magnetic metals in our tests, it missed measured formation enthalpies by 0.08 eV per atom and volumes by 2% on average. Its competing phases and elements may have used any of our builds. Put on one zero, their energies agreed within 0.13 meV per atom in nine of ten, but about one magnetic run in fifty ended in another state."}, "notes": ["A learned potential took the relaxation's first steps, and DFT finished it. No distortion of lower symmetry was looked for, except any that an order of spins or orbitals brings, so the crystal may be unstable against one.", "The values with spin–orbit coupling rest on a further run, with no atom moved and the spins started along c. All the others leave it out.", "The hull is built from a list of measured and predicted phases of these elements, in the same method. Most of those were relaxed by a learned potential and then loosely by DFT, which in a few left the potential's cell as it was.", "In our tests the cohesive energies of 22 transition metals missed by 0.4 eV per atom on average, and a compound carries its elements' errors in proportion.", "The states at the Fermi level are averaged over about 0.1 eV.", "A label such as Zr1 counts that element's sites, in the structure's order.", "The formation energy is relative to ω-Zr (lower in r²SCAN than its usual form), ferromagnetic fcc Co (lower in r²SCAN than its usual form) and grey Sn.", "Our list of phases has no other structure of this formula, so none was compared.", "r²SCAN puts the magnetic metals Cr, Fe and Co too low in energy beside many of their compounds, so one that has been made can seem unstable, most of all where that element is among its competing phases. In our tests, the formation energies of CoSb, Co₂P, Zr₂Co, HfCo₂, FeGe, FeSi and Cr₃Si lay about 0.1 to 0.2 eV per atom above measured ones, but those of Pt's alloys with Cr or Fe (CrPt₃, FePt, FePt₃ and Fe₃Pt) lay about as far below. r²SCAN puts grey tin, the reference for Sn, about 0.1 eV per atom too far below white tin, the metal (against the real difference in Mehl et al., arXiv:2010.07168). So a metal's formation energy can be about 0.1 eV too high for each Sn atom, as our fit to measured intermetallics also finds, with a wide scatter. That changes its energy above the hull only where elemental Sn is a competing phase.", "r²SCAN can give a metal moments that are too large, or that the real one lacks, and can choose the wrong order."], "caution": "Some of these results are doubtful; see the notes after them.", "values": {"formation_energy_eV_per_atom": -0.213, "energy_above_hull_meV_per_atom": 116, "cohesive_energy_eV_per_atom": 5.42, "band_gap_eV": 0.0, "states_at_fermi_level_per_eV_per_atom": 0.99, "unenhanced_sommerfeld_coefficient_mJ_per_K2_per_mol_of_atoms": 2.34, "density_g_per_cm3": 7.08, "volume_Å3_per_atom": 20.43, "magnetic_order": "ferrimagnetic", "kind_of_order_is_decided_in_this_method": false, "net_moment_μB_per_formula_unit": 1.87, "formation_energy_with_spin_orbit_eV_per_atom": -0.215, "band_gap_with_spin_orbit_eV": 0.0, "states_at_fermi_level_with_spin_orbit_per_eV_per_atom": 1.0, "dimensions_of_bonding": 3, "is_polar": false, "nearest_neighbours_Å": {"Co–Co": 2.51, "Zr–Co": 2.57, "Co–Sn": 2.92, "Zr–Sn": 2.95}, "neighbours": {"Zr1": "2 Co at 2.66 and 2.96 Å, 2 Sn at 2.95 and 3.16 Å and 9 Zr at 3.11 to 3.48 Å", "Zr2": "3 Co (1 at 2.57 and 2 at 2.74 Å), 10 Zr at 3.11 to 3.67 Å and 1 Sn at 3.16 Å", "Zr3": "3 Co (2 at 2.65 and 1 at 2.84 Å), 2 Sn at 3.01 and 3.20 Å and 10 Zr at 3.25 to 3.67 Å", "Co1": "8 Zr (2 at 2.66, 4 at 2.74 and 2 at 2.84 Å), 1 Co at 2.88 Å and 1 Sn at 2.92 Å", "Co2": "1 Co at 2.51 Å and 8 Zr (2 at 2.57, 4 at 2.65 and 2 at 2.96 Å)", "Sn1": "12 Zr (8 at 3.16 and 4 at 3.20 Å) [icosahedron]", "Sn2": "2 Co at 2.92 Å and 8 Zr (4 at 2.95 and 4 at 3.01 Å)"}, "lowest_mixture_of_other_formulas": [{"formula": "Zr6CoSn2", "space_group": "P-62m", "share_of_atoms": 0.5, "formation_energy_eV_per_atom": -0.446, "structure_is_from": "the Materials Project"}, {"formula": "ZrCo", "space_group": "Pm-3m", "share_of_atoms": 0.333, "formation_energy_eV_per_atom": -0.318, "structure_is_from": "the Materials Project"}, {"formula": "Zr", "share_of_atoms": 0.167}], "energy_above_that_mixture_meV_per_atom": 116}, "structure": {"cell": {"a": 8.399, "b": 8.716, "c": 10.048}, "sites": [["Zr", "8l", 0, 0.3001, 0.2371], ["Zr", "8m", 0.1853, 0, 0.1722], ["Zr", "8n", 0.3015, 0.3135, 0], ["Co", "4g", 0, 0.1655, 0], ["Co", "4i", 0, 0, 0.3751], ["Sn", "2b", 0, 0.5, 0.5], ["Sn", "2d", 0.5, 0, 0.5]], "relaxed_in": "r²SCAN", "before_relaxation": {"source": "a calculated one from the Alexandria database", "space_group": "Immm", "cell": {"a": 8.539, "b": 8.611, "c": 9.965}, "sites": [["Zr", "8l", 0, 0.2943, 0.24], ["Zr", "8m", 0.1939, 0, 0.1724], ["Zr", "8n", 0.3006, 0.3115, 0], ["Co", "4g", 0, 0.1503, 0], ["Co", "4i", 0, 0, 0.3752], ["Sn", "2b", 0, 0.5, 0.5], ["Sn", "2d", 0.5, 0, 0.5]]}}, "notes_on_the_results": {"notes": ["The magnetic order is undecided, since the lowest states are too close to rank with confidence."]}, "run_times": {"relaxation_and_ground_state": ["The learned potential PET-OMat, first guess at the structure, which DFT may not use (18 atoms): 8 s on 4 vCPUs (Intel Xeon).", "r²SCAN single point, 2 runs (18 atoms): 29 s (96 k-points, light settings) and 70 s (3×3×3 k-mesh, spin-polarised) on 4 vCPUs (Intel Xeon).", "r²SCAN single point, 24 runs (spin-polarised): from 20 s (18 atoms, 96 k-points, light settings) to 5.2 min (36 atoms, 128 k-points) on 16 vCPUs, summing to 44 min.", "r²SCAN relaxation, 3 runs (spin-polarised, 7 steps): from 1.8 min (18 atoms, 108 k-points) to 2.8 min (36 atoms, 63 k-points) on 16 vCPUs (Intel Xeon), summing to 6.5 min.", "r²SCAN single point with band energies (18 atoms, 256 k-points, bands at 102 k-points, spin-polarised): 72 s on 16 vCPUs (AMD EPYC).", "r²SCAN single point with density of states (18 atoms, 4×4×4 k-mesh, 8×8×8 k-mesh for the density of states, spin-polarised): 66 s on 16 vCPUs (Intel Xeon).", "r²SCAN+SOC single point with density of states (18 atoms, 4×4×4 k-mesh, 8×8×8 k-mesh for the density of states): 4.0 min on 16 vCPUs (Intel Xeon).", "Together these used 15 vCPU-hours."]}}